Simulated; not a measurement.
{"film": "amorphous Ga–Zn oxide (Ga:Zn = 1:1)", "defect": "one added H", "method": "Plane-wave PAW DFT in VASP 6.6.1, with the potentials In_d, Ga_d_GW, Zn, O and H, at 450 eV, in a periodic amorphous cell of about 72 metal atoms, made self-consistent at the one k-point (¼, ¼, ¼). Each run begins with a rough one in PBEsol, which in a charged cell gives a BRMIX warning, as it starts from neutral atoms. Every run is a single point at a structure that r²SCAN relaxed in our DFT code, in a cell that a learned potential had quenched. A defect's structure is a minimum from a search about one site. It needn't be the lowest there, nor its charge the stable one. The cell has one defect for about 100 O, and a uniform background cancels any charge. Its O are matched to the perfect film's by the least movement, which also names any vacant site, and a distance from the defect is from the nearest of that site and its H. r²SCAN and LAK are meta-GGAs, and HSE06 is a screened hybrid. A quadrupole coupling, as NMR sees it, is C_Q = eQV_zz/h, where V_zz is the largest principal value in size of the electric field gradient at the nucleus, with the atoms at rest and no spin. η is that tensor's asymmetry, from 0 to 1, and near 1 the sign of C_Q means little. Q is 2.85783 for ²H, −25.58 for ¹⁷O, 772 for ¹¹⁵In, 107 for ⁷¹Ga and 122 for ⁶⁷Zn, in mb (Pyykkö, Mol. Phys. 116, 1328, 2018), the last good to 8%. The cores are frozen, so their polarisation is left out. The atoms described are any H, any hydroxyl's O, the nearest metal to any H on metal and, where electrons are trapped, the nearby metal or pair of metals whose spheres gain most s electrons in r²SCAN. Beside an H, those must also match the metals that hold the electrons in our DFT code. If that leaves no O or no metal, the most changed one is added, which is that within 4 Å whose 1s level the defect moves most, up or down. In, Ga and Zn count as bonded to O within 2.65, 2.35 and 2.5 Å, and to H within 2.45, 2.2 and 2.25, and H to O within 1.3.", "film's_making": "The film is modelled by 8 cubic, periodic and stoichiometric cells of 162 atoms, with no surface and no hydrogen of their own. A learned potential cooled each from a melt, at 10 K/ps from 1,900 to 700 K, at no pressure. r²SCAN relaxed the cells to zero pressure, though a cube keeps a shear stress of about 1 GPa, and aged them: it put a vacancy (neutral, and +2) or a proton at each O, or a hydride beside each metal atom, relaxed, undid that and relaxed again, and kept any form that was over 0.04 eV lower with no O–O or metal–metal bond. A wider search can still find lower ones. A sputtered or ALD film isn't made so, and its structure may differ.", "known_errors": "Against PySCF's r²SCAN with all electrons in 11 small molecules, the gradients at In, Ga and Zn were on average 10 to 12% too small with the usual potentials, and 2 to 4% with semicore ones, which free the next s and p shells. With either they were about 4% too small at O, and 3% too large at H. In four cells of amorphous InGaZnO₄, semicore potentials raised In's by 10%, Ga's by 9% and Zn's by 4%. No value here is corrected for that. In five defects' cells with the usual potentials, a cutoff of 600 eV or four k-points moved an element's in r²SCAN by under 1% on average. No larger cell was tried, and no second code has repeated a film.", "lab_check": "Against seven measured couplings of Zn, Ga and O in crystalline oxides and hydroxides, r²SCAN's median miss was 20%, which misses our bar of 15%, LAK's 20% and HSE06's 18%. r²SCAN's were 20 to 26% too small at three Ga, 43% at the one Zn, and up to 17% too large at three O. With semicore potentials, which we tried afterwards, its median miss was 18%. We found none at In or H, or in a film.", "series": "Quadrupole couplings: added H atoms in amorphous Ga–Zn oxide (Ga:Zn = 1:1)", "cell": {"name": "cell 4, site 72", "atoms_with_no_defect": "Ga36 Zn36 O90", "side_Å": 12.64, "film's_density_g/cm³": 5.17}, "charge": "+1", "hydrogen_is": "a hydroxyl", "atoms_within_4_Å_of_the_defect_or_described_below,_by_their_numbers_in_this_cell,_xyz_in_Å": "H 162: 0.00 0.00 0.00; O 149: 0.41 0.38 -0.81; O 113: -0.10 -0.46 1.77; Ga 16: 1.49 -1.30 1.44; Zn 70: -0.64 1.91 -1.49; Ga 32: 1.24 -0.57 -2.16; O 77: -1.73 2.12 0.13; O 139: 2.77 -0.01 1.02; Zn 62: 2.04 1.79 1.42; Zn 52: -0.69 1.14 2.80; O 137: 1.23 -2.84 0.49; O 82: 0.46 -2.22 -2.22; O 99: 0.87 3.16 0.68; Zn 45: -1.18 -1.89 2.70; O 100: 0.49 0.34 -3.62; O 160: 3.05 -0.49 -2.15; O 90: -2.04 1.53 -2.79; Zn 64: -3.49 1.41 0.39; Ga 34: -0.96 3.57 0.89; Zn 59: -3.09 -1.37 -1.83; O 131: 0.92 3.01 -2.26; Ga 20: 0.94 -3.60 -1.14; O 81: -2.95 -1.36 2.23; O 86: 1.12 2.01 3.23", "about_this_form": ["The film doesn't go back once this defect is undone, so its changes include a lasting rearrangement."], "nuclei": [{"nucleus": "²H of atom 162", "is": "a hydroxyl's H", "neighbours_(and_how_many_O_each_metal_has)": "nearest O at 0.984 and 1.83 Å; its O has Ga at 1.85 Å (4 O), Zn at 1.97 Å (4 O)", "C_Q_MHz": {"r²SCAN": 0.232, "LAK": 0.231, "HSE06": 0.233}, "η": {"r²SCAN": 0.08, "LAK": 0.09, "HSE06": 0.08}}, {"nucleus": "¹⁷O of atom 149", "is": "a hydroxyl's O", "neighbours_(and_how_many_O_each_metal_has)": "Ga at 1.85 Å (4 O), Zn at 1.97 Å (4 O); H at 0.984 Å", "from_the_defect_Å": 0.98, "in_the_perfect_film": "Ga at 1.83 Å (4 O), Ga at 1.86 Å (4 O), Zn at 1.94 Å (4 O)", "moved_from_there_Å": 0.25, "in_the_perfect_film_in_r²SCAN": {"C_Q_MHz": 4.95, "η": 0.26}, "C_Q_MHz": {"r²SCAN": -6.16, "LAK": -6.24, "HSE06": -6.29}, "η": {"r²SCAN": 0.93, "LAK": 0.84, "HSE06": 0.95}}, {"nucleus": "⁷¹Ga of atom 32", "is": "the most changed metal within 4 Å", "neighbours": "O at 1.81, 1.83, 1.85 and 1.87 Å; nearest metal Zn at 3.17 Å", "from_the_defect_Å": 2.56, "in_the_perfect_film": "O at 1.82, 1.83, 1.84 and 1.86 Å; nearest metal Ga at 3.01 Å", "moved_from_there_Å": 0.17, "in_the_perfect_film_in_r²SCAN": {"C_Q_MHz": 9.9, "η": 0.95}, "C_Q_MHz": {"r²SCAN": -13.4, "LAK": -13.6, "HSE06": -14.1}, "η": {"r²SCAN": 0.73, "LAK": 0.71, "HSE06": 0.72}}], "other_atoms_within_4_Å": {"columns": "the atom (and its neighbours), its distance from the defect in Å, C_Q in MHz in the perfect film in r²SCAN, the same here in r²SCAN, LAK and HSE06, and η here in r²SCAN", "rows": ["O 113 (GaZn2) 1.83 5.27 -3.81 -3.61 -3.95 0.94", "Ga 16 (4 O) 2.45 -12.2 14.2 14.2 14.7 0.39", "Zn 70 (4 O) 2.50 18.3 18.5 18.8 18.6 0.25", "O 77 (GaZn2) 2.74 4.87 4.54 4.24 4.74 0.52", "O 139 (GaZn3) 2.95 1.70 1.90 1.79 1.96 0.65", "Zn 62 (4 O) 3.06 19.2 -23.3 -23.7 -24.2 0.90", "Zn 52 (4 O) 3.10 30.9 30.5 31.0 30.8 0.40", "O 137 (Ga2Zn) 3.13 -4.78 5.13 4.75 5.32 0.73", "O 82 (Ga2Zn) 3.18 5.66 5.57 5.13 5.76 0.50", "O 99 (Ga2Zn) 3.35 4.62 4.80 4.45 4.99 0.32", "Zn 45 (4 O) 3.50 23.3 -19.2 -19.4 -19.6 0.99", "O 100 (Ga2Zn) 3.67 5.59 5.61 5.34 5.73 0.42", "O 160 (GaZn2) 3.76 5.11 5.15 4.66 5.38 0.63", "O 90 (Ga2Zn) 3.78 4.34 4.09 3.81 4.25 0.40", "Zn 64 (4 O) 3.78 22.7 23.6 23.9 23.9 0.24", "Ga 34 (4 O) 3.81 16.7 17.2 17.2 17.9 0.52", "Zn 59 (4 O) 3.85 -31.0 -31.2 -31.3 -32.8 0.41", "O 131 (Ga2Zn2) 3.87 3.00 3.50 3.29 3.62 0.81", "Ga 20 (4 O) 3.89 13.5 -10.1 -10.0 -10.4 0.60", "O 81 (Ga2Zn) 3.93 5.46 5.27 4.89 5.47 0.56", "O 86 (Ga2Zn2) 3.97 2.05 2.37 2.27 2.46 0.33"]}, "run_times": ["r²SCAN ground state, with core levels and field gradients, in VASP, 2 runs (162 to 163 atoms): 352 to 451 s each on 16 vCPUs (AMD EPYC).", "LAK ground state, with core levels and field gradients, in VASP (163 atoms): 383 s on 16 vCPUs (AMD EPYC).", "HSE06 ground state, with core levels and field gradients, in VASP (163 atoms): 2,902 s on 16 vCPUs (Intel Xeon)."]}